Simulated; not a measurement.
{"formula": "Eu2Os3B5", "space_group": "C2", "property": "Mössbauer parameters", "of": {"nucleus": "151Eu"}, "method": {"name": "r²SCAN", "program": "dft", "known_error": "In our tests its isomer shifts missed 26 measured ones by 1.3 mm/s on average, of a range of 14."}, "notes": ["The parameters are for atoms at rest. Velocities are for the γ ray of 21.54 keV. The coupling is eQVzz, for the ground level's tabulated quadrupole moment Q of +903 mb (Stone, IAEA, INDC(NDS)-0833, 2021).", "The isomer shift is against EuF₃, from the density at the nucleus by a straight line that is fitted to the measured shifts of 26 sites. It spreads the shifts of Eu(II) about half as widely again as they are measured. For Eu(III) it has held only in oxides and a fluoride. Beside Cl and Br, r²SCAN left that ion partly divalent, and its shift 4 mm/s too low. We haven't compared this nucleus's calculated couplings with measured ones.", "Spin–orbit coupling is left out, which can move the gradients at and beside Eu and Os. In our tests it moved some heavy elements' by next to nothing, and Bi's in Bi₂Se₃ by over half.", "The gradients are those of the magnetic state, whose order, uneven filling of the orbitals or slight distortion can give a site a gradient or an asymmetry that the structure's symmetry forbids.", "In a metal, Eu that is really trivalent or of intermediate valence can come out too nearly divalent, with a shift that is several mm/s too low.", "The remaining notes are on the crystal's structure and ground state.", "r²SCAN puts Eu's filled 4f levels too high, which narrows the gap of a compound of divalent Eu or closes it, and its volume can be 5% too small. It also binds trivalent Eu too weakly, by about 0.6 eV for each Eu atom beyond its usual error, in our test against measurement.", "r²SCAN can choose the wrong magnetic order in a metal."], "structure": {"cell": {"a": 10.685, "b": 4.059, "c": 8.054, "beta": 125.23}, "sites": [["Eu", "4c", 0.165, 0, 0.7648], ["Os", "2a", 0, 0.2157, 0], ["Os", "4c", 0.1326, 0.4848, 0.4042], ["B", "2b", 0, 0.4946, 0.5], ["B", "4c", 0.0259, 0.7223, 0.12], ["B", "4c", 0.1456, 0.0011, 0.3129]], "relaxed_in": "r²SCAN", "starting_structure": "a measured one from the Crystallography Open Database"}, "values": {"sites": {"Eu": {"isomer_shift_mm_per_s": -7.2, "quadrupole_coupling_mm_per_s": -18.62, "Vzz_1e21_V_per_m2": -14.8, "asymmetry": 0.33, "Vzz_axis": "at 66° to its shortest bond (to B)"}}}, "ground_state": {"method": "r²SCAN", "program": "dft", "energy_above_hull_meV_per_atom": 0, "magnetic_order": "antiferromagnetic"}, "notes_on_the_results": {"notes": ["No hyperfine field is given, since in our tests at Eu and Gd its contact part was 3 to 8 times the whole measured field.", "The remaining notes are on the crystal's structure and ground state.", "Spin–orbit coupling takes the ground state's density of states at the Fermi level from 0.57 to 0.70 per eV per atom."]}, "run_times": {"this_property": ["r²SCAN single point with electric field gradients, 2 runs (20 atoms, spin-polarised): 59 s (288 k-points) and 2.0 min (768 k-points) on 16 vCPUs (AMD EPYC)."]}}